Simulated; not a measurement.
{"formula": "GdGePO", "space_group": "R-3m", "property": "band gap", "method": {"name": "HSE06, without phonons or spin–orbit coupling", "program": "dft", "known_error": "In our tests on 27 semiconductors to which it gave under 1 eV, HSE06 missed the measured gap by 0.2 eV on average."}, "notes": ["Whether the gap is direct is judged in the zone of the magnetic cell, which is twice as large as the crystal's primitive cell and folds its bands.", "HSE06 with spin–orbit coupling isn't set up here for magnets.", "The remaining notes are on the crystal's structure and ground state.", "r²SCAN+rVV10 can choose the wrong magnetic order, or give one to a crystal that really has none."], "structure": {"cell": {"a": 3.759, "c": 37.317}, "sites": [["Gd", "6c", 0, 0, 0.127], ["Ge", "6c", 0, 0, 0.295], ["P", "6c", 0, 0, 0.4045], ["O", "6c", 0, 0, 0.1897]], "relaxed_in": "r²SCAN+rVV10", "starting_structure": "a calculated one from the Open Quantum Materials Database"}, "values": {"band_gap_eV": 0.7, "gap_type": "indirect, but nearly direct", "least_direct_gap_eV": 0.71, "band_gap_with_spin_orbit_eV": null}, "ground_state": {"method": "r²SCAN+rVV10", "program": "dft", "energy_above_hull_meV_per_atom": 68, "band_gap_eV": 0.49, "magnetic_order": "antiferromagnetic"}, "run_times": {"this_property": ["HSE06 single point with band energies, 2 runs (16 atoms, 30 k-points, bands at 10 k-points, spin-polarised): 57 to 63 s each on 16 vCPUs (Intel Xeon).", "PBEsol+U single point, 2 runs (16 atoms, 8 k-points, spin-polarised): 7 s each on 4 vCPUs (Intel Xeon).", "PBEsol+U search for the lowest filling of the orbitals (16 atoms, 8 k-points, spin-polarised, light settings): 31 s on 4 vCPUs (Intel Xeon).", "Together these used 35 vCPU-minutes."]}}